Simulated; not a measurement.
{"formula": "K3InV2O8", "space_group": "P-3m1", "property": "electric field gradients and quadrupole couplings", "method": {"name": "r²SCAN", "program": "dft", "known_error": "In our tests on 74 crystals, 83 quadrupole couplings of various elements lay typically 10% from the measured ones, and within 25% four times in five, though small ones can be far off."}, "notes": ["The gradients are for atoms at rest. Vzz is the tensor's principal value of largest size. A coupling is the size of eQVzz/h, for the isotope's tabulated quadrupole moment Q (Stone, IAEA, INDC(NDS)-0833, 2021). A site's number counts its element's sites in the structure's order.", "Spin–orbit coupling is left out, which can move the gradients at and beside In. In our tests it moved some heavy elements' by next to nothing, and Bi's in Bi₂Se₃ by over half.", "The remaining notes are on the crystal's structure and ground state.", "In a chromate or an alkali metal's vanadate, the gap in r²SCAN can be too wide, as four were by 15 to 23% in our tests."], "values": {"sites": {"K1": {"Vzz_1e21_V_per_m2": -1.66, "asymmetry": 0.0, "isotope": "39K", "quadrupole_coupling_size_MHz": 2.41, "highest_NQR_line_MHz": 1.21}, "K2": {"Vzz_1e21_V_per_m2": -0.29, "asymmetry": 0.0, "isotope": "39K", "quadrupole_coupling_size_MHz": 0.426, "highest_NQR_line_MHz": 0.213}, "In": {"Vzz_1e21_V_per_m2": -1.39, "asymmetry": 0.0, "Vzz_axis": "along c", "isotope": "115In", "quadrupole_coupling_size_MHz": 25.9, "highest_NQR_line_MHz": 4.32}, "V": {"Vzz_1e21_V_per_m2": -3.09, "asymmetry": 0.0, "isotope": "51V", "quadrupole_coupling_size_MHz": 3.89, "highest_NQR_line_MHz": 0.833}, "O1": {"Vzz_1e21_V_per_m2": 0.63, "asymmetry": 0.0, "isotope": "17O", "quadrupole_coupling_size_MHz": 0.391, "highest_NQR_line_MHz": 0.117}, "O2": {"Vzz_1e21_V_per_m2": 5.05, "asymmetry": 0.42, "isotope": "17O", "quadrupole_coupling_size_MHz": 3.12, "highest_NQR_line_MHz": 0.907}}}, "structure": {"cell": {"a": 5.795, "c": 7.442}, "sites": [["K", "1a", 0, 0, 0], ["K", "2d", "1/3", "2/3", 0.3191], ["In", "1b", 0, 0, 0.5], ["V", "2d", "1/3", "2/3", 0.7545], ["O", "2d", "1/3", "2/3", 0.9753], ["O", "6i", 0.1715, 0.8285, 0.6733]], "relaxed_in": "r²SCAN", "starting_structure": "a calculated one, made by putting other elements into a structure from the Materials Project or the Crystallography Open Database and relaxing it with the learned potential PET-OMat"}, "ground_state": {"method": "r²SCAN", "program": "dft", "energy_above_hull_meV_per_atom": 0, "magnetic_order": "none"}, "notes_on_the_results": {"notes": ["By Löwdin's projections, In's p orbital along the axis of Vzz holds 0.43 electrons, and the two across it 0.42 each on average. These counts move charge from anions to cations, so they compare only between sites with like neighbours, and to about 0.03 electron. In our tests an imbalance of under 0.2 electron followed the gradient poorly."]}, "run_times": {"this_property": ["r²SCAN single point with electric field gradients (14 atoms, 240 k-points): 24 s on 4 vCPUs (Intel Xeon).", "r²SCAN single point (14 atoms, 240 k-points): 31 s on 4 vCPUs (Intel Xeon).", "Together these used 3.7 vCPU-minutes."]}}